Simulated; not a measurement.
{"formula": "Ir2TaAl", "space_group": "I4/mmm", "property": "relaxed structure and formation energy", "method": {"name": "r²SCAN", "program": "dft", "known_error": "On alloys and other crystals with few anions or none in our tests, it missed measured formation enthalpies by 0.05 eV per atom and volumes by 1.5% on average. Its competing phases and elements may have used any of our builds. Put on one zero, their energies agreed within 0.13 meV per atom in nine of ten, but about one magnetic run in fifty ended in another state."}, "notes": ["A learned potential took the relaxation's first steps, and DFT finished it. No distortion of lower symmetry was looked for, except any that an order of spins or orbitals brings, so the crystal may be unstable against one.", "The values with spin–orbit coupling rest on a further run, with no atom moved. All the others leave it out.", "The hull is built from a list of measured and predicted phases of these elements, in the same method. Most of those were relaxed by a learned potential and then loosely by DFT, which in a few left the potential's cell as it was.", "In our tests the cohesive energies of 22 transition metals missed by 0.4 eV per atom on average, and a compound carries its elements' errors in proportion.", "The states at the Fermi level are averaged over about 0.1 eV.", "The formation energy is relative to fcc Ir, bcc Ta and fcc Al."], "structure": {"cell": {"a": 4.052, "c": 7.295}, "sites": [["Ir", "4d", 0, 0.5, 0.25], ["Ta", "2a", 0, 0, 0], ["Al", "2b", 0, 0, 0.5]], "relaxed_in": "r²SCAN", "before_relaxation": {"source": "a calculated one from the Alexandria database", "space_group": "I4/mmm", "cell": {"a": 4.074, "c": 7.353}, "sites": [["Ir", "4d", 0, 0.5, 0.25], ["Ta", "2a", 0, 0, 0], ["Al", "2b", 0, 0, 0.5]]}}, "values": {"formation_energy_eV_per_atom": -0.837, "energy_above_hull_meV_per_atom": 64, "cohesive_energy_eV_per_atom": 7.29, "band_gap_eV": 0.0, "states_at_fermi_level_per_eV_per_atom": 0.18, "unenhanced_sommerfeld_coefficient_mJ_per_K2_per_mol_of_atoms": 0.43, "density_g_per_cm3": 16.42, "volume_Å3_per_atom": 14.97, "magnetic_order": "none", "formation_energy_with_spin_orbit_eV_per_atom": -0.832, "band_gap_with_spin_orbit_eV": 0.0, "states_at_fermi_level_with_spin_orbit_per_eV_per_atom": 0.18, "dimensions_of_bonding": 3, "is_polar": false, "nearest_neighbours_Å": {"Ir–Al": 2.73, "Ir–Ta": 2.73}, "neighbours": {"Ir": "4 Ta at 2.73 Å, 4 Al at 2.73 Å and 4 Ir at 2.87 Å [cuboctahedron]", "Ta": "8 Ir at 2.73 Å and 4 Al at 2.87 Å [cuboctahedron]", "Al": "8 Ir at 2.73 Å and 4 Ta at 2.87 Å [cuboctahedron]"}, "lowest_mixture_of_other_formulas": [{"formula": "TaIr3Al2", "space_group": "P4/mmm", "share_of_atoms": 0.6, "formation_energy_eV_per_atom": -0.958, "structure_is_from": "Alexandria"}, {"formula": "Ta3Ir4Al", "space_group": "P4/mmm", "share_of_atoms": 0.4, "formation_energy_eV_per_atom": -0.771, "structure_is_from": "Alexandria"}], "energy_above_that_mixture_meV_per_atom": 46}, "notes_on_the_results": {"notes": ["The crystal lies 64 meV per atom above another structure of this formula, one from Alexandria in space group P4/mmm. That structure has a formation energy of −0.901 eV per atom and 14.6 Å³ per atom, and is listed with 4 atoms in its primitive cell. On its own mesh of k-points, that structure's gap is zero in r²SCAN.", "No lower state came from starting with parallel spins.", "Its electrons could fill whole bands, but these overlap the next by at least 1.07 eV."]}, "run_times": {"relaxation_and_ground_state": ["The learned potential PET-MAD, first guess at the structure, which DFT may not use (4 atoms): 7 s on 4 vCPUs (AMD EPYC).", "r²SCAN single point, 4 runs (4 atoms): from 2 s (576 k-points, light settings) to 3 s (576 k-points, spin-polarised, light settings) on 4 vCPUs (AMD EPYC), summing to 11 s.", "r²SCAN relaxation (4 atoms, 600 k-points, 4 steps): 4 s on 4 vCPUs (AMD EPYC).", "r²SCAN relaxation (4 atoms, 3,456 k-points, 4 steps): 28 s on 16 vCPUs (Intel Xeon).", "r²SCAN single point with band energies (4 atoms, 800 k-points, bands at 301 k-points): 5 s on 4 vCPUs (AMD EPYC).", "r²SCAN single point with density of states (4 atoms, 14×14×14 k-mesh): 7 s on 4 vCPUs (AMD EPYC).", "r²SCAN+SOC single point with density of states (4 atoms, 14×14×14 k-mesh): 8 s on 16 vCPUs (AMD EPYC).", "Together these used 12 vCPU-minutes."]}}